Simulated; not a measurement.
{"formula": "Ti5RhPd4", "space_group": "P4/mmm", "property": "a calculation that gave no result", "of": {"calculation": "magnetocrystalline anisotropy", "settings": {"functional": "r2SCAN", "self-consistent": false}}, "method": {"name": "magnetocrystalline anisotropy, for the crystal as relaxed in r²SCAN", "program": "dft"}, "notes": ["The remaining notes are on the crystal's structure and ground state.", "r²SCAN can give a metal moments that are too large, or that the real one lacks, and can choose the wrong order."], "caution": "The crystal's structure or ground state is in some doubt; see the notes after the results.", "structure": {"cell": {"a": 2.853, "c": 18.827}, "sites": [["Ti", "1a", 0, 0, 0], ["Ti", "2g", 0, 0, 0.2026], ["Ti", "2g", 0, 0, 0.4066], ["Rh", "1d", 0.5, 0.5, 0.5], ["Pd", "2h", 0.5, 0.5, 0.1017], ["Pd", "2h", 0.5, 0.5, 0.3044]], "relaxed_in": "r²SCAN", "starting_structure": "a calculated one from the Alexandria database"}, "ground_state": {"method": "r²SCAN", "program": "dft", "energy_above_hull_meV_per_atom": 28, "magnetic_order": "antiferromagnetic", "kind_of_order_is_decided_in_this_method": false}, "notes_on_the_results": {"notes": ["The anisotropy is not settled, since the spins' response to spin–orbit coupling could not be solved.", "The remaining notes are on the crystal's structure and ground state.", "The magnetic order is undecided, since the lowest states are too close to rank with confidence."]}, "run_times": {"this_calculation": ["r²SCAN single point with force-theorem magnetic anisotropy, stopped by an error (20 atoms, 169 k-points, spin-polarised): 86 s on 16 vCPUs (AMD EPYC)."]}}